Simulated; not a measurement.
{"formula": "ZrNbO4", "space_group": "I4_1md", "property": "orbital make-up of the electronic states", "method": {"name": "r²SCAN, with Löwdin's projections of the states", "program": "our DFT code", "known_error": "In our tests on 61 crystals, our DFT code and VASP agreed within 0.05 eV on a centre and 1 point on a share nine times in ten, but another choice of orbitals often changes a share by 10 to 60% of itself, and typically moves a centre by 0.1 eV, or by 0.3 for an early metal's d and 0.7 for a metal's p."}, "notes": ["Our DFT code projects the states on free atoms' orbitals, made orthogonal by Löwdin's method, and our own script averages over energy, so counts and shares are approximate.", "A shell's centre is the mean energy of the middle 80% of its filled states, over all its element's atoms, and its marks are the means around their 10% and 90% points. Its count includes its share of the bonds, so a formally empty shell has one too.", "What a shell has below the lowest energy that is counted, as in the 2s bands of N, O and F, is left out, so its count can be short.", "Energies are from the Fermi level, and states are counted down to −12 eV. A shell may have gaps between its marks, so its centre is a mean and needn't be a level. Weight in a distant band can pull a mark far out, and the centre too.", "Densities of states are of both spins, and are converged to about 5%, except beside narrow peaks and in dips. Those at the Fermi level are averaged over about 0.1 eV, so beside a steep edge they take in its tail.", "The rest of the states lies in shells that aren't named, such as most elements' outer s, or in no orbital, as between the atoms. Most metals' empty p shells aren't projected on, so their neighbours' counts and shares take in part of that weight.", "The remaining notes are on the crystal's structure and ground state.", "Without a U, r²SCAN can turn an insulating oxide or halide with moments into a metal.", "r²SCAN can give a metal moments that are too large, or that the real one lacks, and can choose the wrong order."], "structure": {"cell": {"a": 6.839, "c": 6.364}, "sites": [["Zr", "4a", 0, 0, 0], ["Nb", "4a", 0, 0, 0.4985], ["O", "8b", 0, 0.2996, 0.5155], ["O", "8b", 0, 0.305, 0.0009]], "relaxed_in": "r²SCAN", "starting_structure": "a calculated one from the Alexandria database"}, "values": {"filled_shells": {"Zr 4d": {"electrons_per_atom": 1.7, "centre_eV": -6.6, "lower_mark_eV": -7.9, "upper_mark_eV": -3.9}, "Nb 4d": {"electrons_per_atom": 2.8, "centre_eV": -5.33, "lower_mark_eV": -8.0, "upper_mark_eV": -0.2}, "O 2p": {"electrons_per_atom": 4.9, "centre_eV": -5.82, "lower_mark_eV": -7.7, "upper_mark_eV": -4.3}}, "states_at_the_fermi_level_per_eV_per_atom": 0.35, "mean_states_per_eV_per_atom_in_ranges_from_the_fermi_level": {"−1.5 to 0 eV": 0.11, "−0.3 to 0 eV": 0.31, "0 to 0.3 eV": 0.27, "0 to 1.5 eV": 0.46}, "shares_at_the_fermi_level_percent": {"Nb 4d": 73, "O 2p": 16, "Zr 4d": 7, "the rest": 4}, "states_at_the_fermi_level_per_eV_per_atom_of_its_element": {"Zr 4d": 0.15, "Nb 4d": 1.54, "O 2p": 0.083}}, "ground_state": {"method": "r²SCAN", "program": "our DFT code", "energy_above_hull_meV_per_atom": 95, "magnetic_order": "ferromagnetic"}, "notes_on_the_results": {"notes": ["Within 1.5 eV of the Fermi level the density of states, per eV and atom and averaged over about 0.1 eV, is highest (0.63) at +1.00 eV. Unaveraged, it is under 0.002, as in a gap or a very light band, from about −3.43 to −0.58 eV.", "The remaining notes are on the crystal's structure and ground state.", "Another structure of this formula, one from the Materials Project in space group C2/c, lies 15 meV per atom below the crystal."]}, "run_times": {"this_property": ["Our DFT code, r²SCAN single point with density of states (12 atoms, 8×8×8 k-mesh, 14×14×14 k-mesh for the density of states, spin-polarised): 60 s on 16 vCPUs (AMD EPYC)."]}}